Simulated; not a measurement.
{"formula": "Ti6AuGa", "space_group": "Pm-3", "property": "relaxed structure and formation energy", "method": {"name": "r²SCAN", "program": "our DFT code", "known_error": "On alloys and other crystals with few anions or none in our tests, it missed measured formation enthalpies by 0.05 eV per atom and volumes by 1.5% on average. Its competing phases and elements may have used one too. Put on one zero, their energies agreed within 0.13 meV per atom in nine of ten, but about one magnetic run in fifty ended in another state."}, "notes": ["A learned potential took the relaxation's first steps, and DFT finished it. No distortion of lower symmetry was looked for, except any that an order of spins or orbitals brings, so the crystal may be unstable against one.", "The values with spin–orbit coupling rest on a further run, with no atom moved and the spins started along c. All the others leave it out. In our tests on six compounds, our DFT code and VASP differed by 0.01 eV per atom on average in the coupling's effect on the formation energy.", "The hull is built from a list of measured and predicted phases of these elements, in the same method. Most of those were relaxed by a learned potential and then loosely by DFT, which in a few left the potential's cell as it was.", "In our tests the cohesive energies of 22 transition metals missed by 0.4 eV per atom on average, and a compound carries its elements' errors in proportion.", "The states at the Fermi level are averaged over about 0.1 eV.", "The formation energy is relative to ω-Ti (lower in r²SCAN than its usual form), fcc Au and α-Ga.", "Our list of phases has no other structure of this formula, so none was compared."], "caution": "Some of these results are doubtful; see the notes after them.", "values": {"formation_energy_eV_per_atom": -0.367, "energy_above_hull_meV_per_atom": 0, "cohesive_energy_eV_per_atom": 4.66, "band_gap_eV": 0.0, "states_at_fermi_level_per_eV_per_atom": 1.0, "unenhanced_sommerfeld_coefficient_mJ_per_K2_per_mol_of_atoms": 2.36, "density_g_per_cm3": 7.04, "volume_Å3_per_atom": 16.33, "magnetic_order": "antiferromagnetic", "kind_of_order_is_decided_in_this_method": false, "net_moment_μB_per_formula_unit": 0.0, "formation_energy_with_spin_orbit_eV_per_atom": -0.386, "band_gap_with_spin_orbit_eV": 0.0, "states_at_fermi_level_with_spin_orbit_per_eV_per_atom": 1.01, "dimensions_of_bonding": 3, "is_polar": false, "nearest_neighbours_Å": {"Ti–Ti": 2.52, "Ti–Au": 2.83, "Ti–Ga": 2.84}, "neighbours": {"Ti": "10 Ti (1 at 2.52, 1 at 2.55 and 8 at 3.11 Å), 2 Au at 2.83 Å and 2 Ga at 2.84 Å", "Au": "12 Ti at 2.83 Å [icosahedron]", "Ga": "12 Ti at 2.84 Å [icosahedron]"}, "lowest_mixture_of_other_formulas": [{"formula": "Ti3Au", "space_group": "Pm-3n", "share_of_atoms": 0.5, "formation_energy_eV_per_atom": -0.387, "structure_is_from": "the Materials Project"}, {"formula": "Ti3Ga", "space_group": "P6_3/mmc", "share_of_atoms": 0.5, "formation_energy_eV_per_atom": -0.346, "structure_is_from": "the Materials Project"}], "energy_above_that_mixture_meV_per_atom": 0}, "structure": {"cell": {"a": 5.074}, "sites": [["Ti", "6f", 0.2486, 0, 0.5], ["Au", "1a", 0, 0, 0], ["Ga", "1b", 0.5, 0.5, 0.5]], "relaxed_in": "r²SCAN", "before_relaxation": {"source": "a calculated one from the Open Quantum Materials Database", "space_group": "Pm-3", "cell": {"a": 5.07}, "sites": [["Ti", "6f", 0.2498, 0, 0.5], ["Au", "1a", 0, 0, 0], ["Ga", "1b", 0.5, 0.5, 0.5]]}}, "notes_on_the_results": {"notes": ["The relaxed crystal is itself among the listed phases, one from OQMD.", "The magnetic order is undecided, since the lowest states are too close to rank with confidence. DFT often gives a metal weak moments that the real one lacks, so this one's may not be real."]}, "run_times": {"relaxation_and_ground_state": ["The learned potential PET-MAD, first guess at the structure, which DFT may not use (8 atoms): 10 s on 4 vCPUs (AMD EPYC).", "Our DFT code, r²SCAN single point, 11 runs (8 atoms): from 6 s (250 k-points, light settings) to 37 s (864 k-points, spin-polarised) on 4 vCPUs (AMD EPYC), summing to 4.0 min.", "Our DFT code, r²SCAN single point, 4 runs (16 atoms, spin-polarised): from 13 s (128 k-points, light settings) to 41 s (432 k-points) on 16 vCPUs (AMD EPYC), summing to 96 s.", "Our DFT code, r²SCAN relaxation, 2 runs (432 k-points, spin-polarised, 4 steps): 8 s (8 atoms) and 69 s (16 atoms) on 16 vCPUs (AMD EPYC).", "Our DFT code, r²SCAN single point (16 atoms, 5×5×5 k-mesh, spin-polarised, light settings): 45 s on 16 vCPUs (AMD EPYC).", "Our DFT code, r²SCAN single point with band energies (16 atoms, 432 k-points, bands at 154 k-points, spin-polarised): 74 s on 16 vCPUs (AMD EPYC).", "Our DFT code, r²SCAN single point with density of states (16 atoms, 64 k-points, 512-point k-mesh for the density of states, spin-polarised): 31 s on 16 vCPUs (AMD EPYC).", "Our DFT code, r²SCAN+SOC single point with density of states (16 atoms, 64 k-points, 512-point k-mesh for the density of states): 6.9 min on 16 vCPUs (AMD EPYC).", "Together these used 3.5 vCPU-hours."]}}